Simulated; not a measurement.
{"formula": "Tl2MnAuBr6", "space_group": "P1", "property": "band gap", "method": {"name": "HSE06, without phonons or spin–orbit coupling, but for the values that name the coupling", "program": "dft", "known_error": "In our tests on 44 magnetic insulators of 3d metals, HSE06 missed the measured gap, mostly an edge of absorption, by 0.7 eV on average, and was usually too wide."}, "notes": ["The least direct gap is taken within one spin.", "HSE06's band edges were sought on its k-mesh, at points where the ground state's bands lie at or near their edges, and where its own levels pointed to a narrower gap. So a place that symmetry doesn't fix is usually taken from those bands, and is only rough.", "HSE06 can hold up moments and open a false gap in a compound that is really a metal, as many with one d electron or a mixed valence are.", "That is with the moments along c, and is only an estimate, since a magnet's band edges may be other states in the two methods.", "Coordinates of k are in the reciprocal axes of the conventional cell.", "The remaining notes are on the crystal's structure and ground state.", "r²SCAN+U+rVV10 can choose the wrong magnetic order, or give one to a crystal that really has none."], "caution": "The crystal's structure or ground state is in some doubt; see the notes after the results.", "structure": {"cell": {"a": 7.141, "b": 7.115, "c": 7.656, "alpha": 65.68, "beta": 60.91, "gamma": 92.13}, "sites": [["Tl", "1a", 0, 0, 0], ["Tl", "1a", 0.4821, 0.5085, -0.0942], ["Mn", "1a", 0.251, 0.7635, 0.446], ["Au", "1a", 0.9713, 0.2742, 0.2382], ["Br", "1a", 0.3992, 0.451, 0.5177], ["Br", "1a", 0.5033, 0.9442, 0.5024], ["Br", "1a", 0.4835, 1.005, 0.0039], ["Br", "1a", 0.9145, 0.5415, -0.0387], ["Br", "1a", 1.0101, 1.0176, 0.5377], ["Br", "1a", 0.9499, 0.5748, 0.4475]], "relaxed_in": "r²SCAN+U+rVV10 (U = 1.7 eV on Mn)", "starting_structure": "a calculated one from the Alexandria database"}, "values": {"band_gap_eV": 0.59, "gap_type": "indirect", "valence_top_at": "near k = (0.36, 0.18, 0.65)", "conduction_bottom_at": "zone-boundary point k = (0.5, 0.5, 0.5)", "least_direct_gap_eV": 0.78, "least_direct_gap_at": "zone-boundary point k = (0.5, 0.5, 0.5)", "band_gap_with_spin_orbit_eV": 0.55, "sizes_of_the_largest_moments_within_atomic_spheres_μB": {"Mn": 4.01}}, "ground_state": {"method": "r²SCAN+U+rVV10", "program": "dft", "energy_above_hull_meV_per_atom": 92, "band_gap_eV": 0.18, "band_gap_with_spin_orbit_eV": 0.14, "magnetic_order": "ferromagnetic"}, "notes_on_the_results": {"notes": ["Both edges belong to the majority spin.", "The gap with spin–orbit coupling is HSE06's, less the 0.04 eV that the coupling takes from the gap in r²SCAN+U+rVV10 on this structure.", "The coupling changes the ground state's gap by at most a third, and on average narrows its direct gaps by under a third of the least one, so the bands are taken not to be inverted by it.", "The remaining notes are on the crystal's structure and ground state.", "The crystal's relaxation moved far from the starting structure."]}, "run_times": {"this_property": ["HSE06 single point with band energies, 3 runs (10 atoms, 3×3×3 k-mesh, spin-polarised): from 27 s (bands at 7 k-points) to 54 s (bands at 10 k-points) on 16 vCPUs, summing to 1.9 min.", "PBEsol+U single point, 2 runs (10 atoms, 12 k-points, spin-polarised): 11 to 14 s each on 4 vCPUs (Intel Xeon).", "PBEsol+U search for the lowest filling of the orbitals (10 atoms, 12 k-points, spin-polarised, light settings): 15 s on 4 vCPUs (Intel Xeon).", "Together these used 32 vCPU-minutes."]}}